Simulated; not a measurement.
{"material": "amorphous Si₂₆As₁₄Ge₁₂Te₄₈", "nominal_atomic_percent": {"As": 14.0, "Ge": 12.0, "Si": 26.0, "Te": 48.0}, "how_its_cells_were_made": "A learned potential (a NEP) cooled 6 melts of about 100 atoms (starting temperature 1200 K) at 0.7 K/ps, under 0.3 GPa, and another, PET-MAD, annealed them. VASP, in r²SCAN+rVV10 without spin, then relaxed each glass's atoms and volume at 0 K. The melts were cooled under a load, which was chosen to bring six trial glasses near their measured densities. So fast a quench leaves more disorder than a real glass has, and the composition may really crystallise or unmix.", "cell": "Number 6 of 6. One cell's values scatter about the glass's.", "atoms_in_the_cell": {"As": 14, "Ge": 12, "Si": 26, "Te": 48}, "structure": {"method": "A learned potential's quench, last relaxed in r²SCAN+rVV10 by our DFT code.", "cubic_cell_side_angstrom": 14.734, "positions_angstrom": {"As": [[13.64, 5.13, 9.03], [13.39, 11.0, 4.36], [13.54, 8.56, 10.58], [0.54, 12.08, 8.17], [8.83, 5.28, 3.63], [11.3, 9.61, 4.24], [6.77, 7.71, 1.64], [10.73, 1.54, 3.8], [1.49, 13.78, 14.71], [8.58, 2.77, 13.37], [0.18, 7.22, 8.95], [0.28, 10.19, 0.65], [2.28, 5.95, 10.74], [7.28, 3.3, 3.66]], "Ge": [[12.2, 14.58, 11.84], [3.67, 2.79, 9.04], [2.59, 10.66, 4.97], [10.59, 9.59, 0.44], [13.45, 3.83, 2.22], [6.59, 14.51, 0.3], [0.25, 3.34, 7.69], [6.58, 7.6, 7.1], [13.59, 10.87, 9.61], [9.72, 7.86, 9.34], [14.14, 1.43, 2.55], [7.71, 12.76, 3.42]], "Si": [[1.7, 11.98, 1.46], [6.21, 12.93, 9.49], [14.12, 14.73, 0.61], [2.66, 0.72, 1.18], [2.34, 9.06, 1.13], [7.29, 7.09, 3.88], [1.72, 1.57, 3.16], [12.75, 0.15, 3.96], [7.48, 4.73, 14.27], [8.41, 5.95, 1.35], [14.31, 9.46, 2.81], [2.7, 11.87, 9.22], [9.55, 7.32, 12.71], [0.33, 4.52, 10.82], [5.33, 9.61, 7.41], [6.39, 1.79, 13.73], [11.81, 2.57, 5.67], [5.29, 13.36, 11.62], [1.27, 10.18, 6.95], [11.79, 9.06, 6.53], [1.41, 6.77, 12.8], [5.72, 3.74, 5.48], [3.37, 3.39, 5.32], [12.22, 12.74, 3.25], [9.28, 0.74, 10.53], [8.6, 1.86, 5.03]], "Te": [[1.84, 8.44, 3.65], [5.19, 6.34, 5.16], [8.16, 8.95, 5.42], [9.95, 9.77, 12.51], [13.66, 1.42, 13.32], [10.89, 6.84, 7.11], [8.17, 9.9, 1.64], [8.85, 14.21, 1.49], [2.53, 1.05, 5.55], [4.69, 1.05, 11.96], [7.07, 6.75, 12.8], [10.59, 6.8, 0.3], [2.63, 4.77, 7.38], [11.63, 1.34, 9.79], [8.07, 2.96, 10.8], [12.43, 12.75, 0.73], [4.84, 14.67, 2.2], [13.53, 12.28, 11.8], [0.84, 2.15, 10.2], [12.83, 7.5, 3.1], [14.29, 8.25, 6.54], [7.49, 6.27, 9.0], [10.81, 6.02, 11.01], [2.4, 4.04, 3.07], [3.07, 9.28, 8.61], [13.27, 4.43, 4.92], [4.0, 10.93, 1.15], [9.74, 14.06, 12.56], [1.39, 12.72, 3.87], [8.28, 14.11, 8.66], [11.46, 11.04, 8.09], [14.2, 5.23, 13.17], [10.15, 12.37, 4.66], [0.9, 9.15, 12.05], [6.6, 12.37, 13.5], [10.92, 3.02, 1.71], [12.93, 0.38, 6.44], [6.26, 2.91, 7.73], [5.31, 3.67, 0.29], [7.01, 14.71, 5.24], [9.71, 3.03, 7.04], [6.82, 10.45, 9.28], [5.25, 10.44, 5.01], [4.31, 4.4, 11.12], [2.0, 2.68, 14.56], [3.1, 6.97, 14.68], [4.23, 13.38, 7.92], [3.02, 12.19, 11.65]]}}, "density": {"method": "The volume that VASP's r²SCAN+rVV10 gave after the learned potential's quench.", "known_error": "It was about 4% under the measured density in 32 chalcogenide glasses and films.", "g_per_cm3": 4.56}, "thermal_conductivity": {"method": "Calculated by the harmonic theory of Allen and Feldman, in r²SCAN+rVV10 without spin, by our plane-wave PAW DFT code. That relaxed the cell's atoms again at its volume, to 0.003 eV/Å, and found its force constants by perturbation theory, at 300 eV and Γ. They were interpolated to 4×4×4 wavevectors, with the long-ranged forces of the Born charges. A mode's diffusivity sums its couplings to the others by the heat flux, and we gave that sum's delta function a Gaussian's standard deviation of 0.39 meV, which is four spacings of the lower half of the modes. The modes have Bose–Einstein statistics, and the structure is frozen at every temperature. Anharmonicity, the long free paths of sound waves, any electrons' heat and a film's interfaces are left out.", "known_error": "It usually reads low, and it failed its check on changes. For about 35 chalcogenide glasses and films at room temperature, it gave a median of about 0.75 of the measured value, and 0.6 to 1.15 for eight in ten. Most bulk selenides read about 0.7, as did Ge₂Sb₂Te₅, the best-measured film, while one laboratory's films and two Te-rich glasses mostly read high. It followed the changes among bulk Ge–Ga–Se glasses, but among like tellurides it did worse than assuming none. Other temperatures are unchecked, and many such glasses soften or crystallise below 600 K.", "at_300_k_w_per_m_k": 0.13, "along_x_y_and_z_at_300_k_w_per_m_k": [0.129, 0.115, 0.146], "by_temperature_w_per_m_k": {"100 K": 0.118, "150 K": 0.125, "200 K": 0.127, "250 K": 0.129, "300 K": 0.13, "400 K": 0.131, "500 K": 0.132, "600 K": 0.132}}, "dielectric_response": {"method": "Perturbation theory in r²SCAN+rVV10 by our DFT code, on one shifted k-point, with the ions' part from the harmonic modes at Γ. One soft mode can dominate that part in a cell.", "known_error": "These weren't checked against measurements, and defect levels in a quenched cell's gap can inflate them. In 99 chalcogenide cells the electronic constant was a median 6% above that of a method in VASP, and the static one 9%. In this cell, the program warned that the k-points may be too few for this response.", "electronic_dielectric_constant": 12.0, "static_dielectric_constant": 19.5, "mean_born_charges_e": {"As": -0.21, "Ge": 1.54, "Si": 1.65, "Te": -1.22}}, "run_times": ["r²SCAN+rVV10 relaxation, perturbation theory with a field and Allen–Feldman sums in our DFT code (100 atoms): 1,029 s on 16 vCPUs (AMD EPYC)."]}